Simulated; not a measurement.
{"formula": "BaYAuTe3", "space_group": "Pnma", "property": "Bader charges", "method": {"name": "r²SCAN+rVV10, with Bader's analysis of the density", "program": "our DFT code", "known_error": "In our tests on over 100 crystals, our DFT code's and VASP's mean charges of an element differed by 0.01 e in the median, and by about 0.3 e at most, in perchlorates, where our DFT code's match a calculation with all the electrons."}, "notes": ["Sites are numbered by element in the order of the structure's list, and are given only where an element's atoms differ by 0.05 e or more.", "A Bader charge is not an oxidation state: in a salt it's usually smaller, and in an alloy it also counts how the atoms share the space.", "Our own script averages the atoms' charges, and gives any maximum of the density on a bond between two like atoms of a non-metal or metalloid to those atoms.", "The values leave out spin–orbit coupling.", "The remaining notes are on the crystal's structure and ground state.", "Without spin–orbit coupling, a narrow gap in r²SCAN+rVV10 of a compound of Sb, Te, Hg or Tl can be too wide as well as too narrow.", "With spin–orbit coupling a gap in r²SCAN+rVV10 is usually too narrow, so it needn't be nearer the real one than the gap without."], "caution": "The crystal's structure or ground state is in some doubt; see the notes after the results.", "values": {"mean_charges_e": {"Ba": 1.41, "Y": 1.87, "Au": -0.44, "Te": -0.94}, "charges_of_unlike_sites_e": {"Te1": -0.92, "Te2": -0.84, "Te3": -1.07}, "mean_basin_volumes_Å3": {"Ba": 27.9, "Y": 16.2, "Au": 25.9, "Te": 40.0}}, "structure": {"cell": {"a": 11.465, "b": 4.448, "c": 14.9}, "sites": [["Ba", "4c", 0.234, 0.25, 0.0078], ["Y", "4c", 0.4791, 0.25, 0.2468], ["Au", "4c", 0.248, 0.25, 0.7155], ["Te", "4c", 0.061, 0.25, 0.604], ["Te", "4c", 0.2324, 0.25, 0.329], ["Te", "4c", 0.4577, 0.25, 0.6156]], "relaxed_in": "r²SCAN+rVV10", "starting_structure": "a calculated one from the Open Quantum Materials Database"}, "ground_state": {"method": "r²SCAN+rVV10", "program": "our DFT code", "energy_above_hull_meV_per_atom": 0, "magnetic_order": "none"}, "notes_on_the_results": {"notes": ["The remaining notes are on the crystal's structure and ground state.", "The ground state's band edges weren't searched for again with spin–orbit coupling, so its gap with that may be too wide."]}, "run_times": {"this_property": ["Our DFT code, r²SCAN+rVV10 single point with Bader charges (24 atoms, 60 k-points): 38 s on 16 vCPUs (Intel Xeon)."]}}